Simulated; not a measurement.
{"formula": "BaCe2O4", "space_group": "Pnma", "property": "infrared spectrum", "method": {"name": "r²SCAN+U (U = 1 eV on Ce), from the harmonic vibrations at Γ and the Born charges, with those charges from Berry phases, and with the electronic permittivity in HSE06", "program": "dft", "known_error": "In our tests of r²SCAN on 200 measured infrared and Raman lines of 41 crystals, half of the frequencies were within 1.6% and nine in ten within 7%, soft ones worst, but no intensity was compared with a measurement; none of those tests was on a magnet."}, "notes": ["In our tests HSE06's electronic permittivity was 5% below the measured one in MnO, and 7 to 25% below PBEsol+U's in four oxides.", "By symmetry, the optical modes are 14Ag + 7B1g + 14B2g + 7B3g, seen in Raman spectra alone; 13B1u + 6B2u + 13B3u, seen in infrared spectra alone; and 7Au, seen in neither.", "Only a few kinds of bond are examined in naming a mode's motion, so it may also stretch others.", "The lines are at their harmonic, transverse frequencies. Stability away from Γ wasn't calculated. Intensities are areas, averaged over directions and for a mole of the formula as it's written. A relative one has the largest as 100, and is null where symmetry forbids the line. Brackets give the direction of the field that is absorbed. Only the main shares of the kinetic energy are given.", "The remaining notes are on the crystal's structure and ground state.", "In our tests on UO₂, CeO₂ and CeF₃, the gap in r²SCAN+U was about 1 to 3 eV too narrow (against the measured gaps in Chen and Kaltsoyannis, J. Phys. Chem. C 126, 11426, 2022; Lukens et al., Chemical Science, 2023; and Itoh et al., Journal of Luminescence, 2009).", "r²SCAN+U can choose the wrong magnetic order, or give one to a crystal that really has none."], "caution": "The crystal's structure or ground state is in some doubt; see the notes after the results.", "structure": {"cell": {"a": 10.675, "b": 3.645, "c": 12.57}, "sites": [["Ba", "4c", 0.249, 0.25, 0.1472], ["Ce", "4c", 0.0766, 0.25, 0.8878], ["Ce", "4c", 0.0795, 0.25, 0.3874], ["O", "4c", 0.0706, 0.25, 0.5765], ["O", "4c", 0.2878, 0.25, 0.8256], ["O", "4c", 0.3768, 0.25, 0.5181], ["O", "4c", 0.4857, 0.25, 0.2834]], "relaxed_in": "r²SCAN+U (U = 1 eV on Ce)", "starting_structure": "a calculated one from the Materials Project"}, "values": {"infrared_active_lines": 32, "strongest_line_cm-1": 209, "its_intensity_km_per_mol": 1957, "total_intensity_km_per_mol": 6076, "highest_polar_longitudinal_frequency_cm-1": 555, "lines": [{"frequency_cm-1": 47, "symmetry": "Au", "relative_intensity": null, "raman_active": false, "kinetic_energy": "Ba 55%, Ce 40%"}, {"frequency_cm-1": 49, "symmetry": "B1g", "relative_intensity": null, "raman_active": true, "kinetic_energy": "Ba 91%"}, {"frequency_cm-1": 56, "symmetry": "B3g", "relative_intensity": null, "raman_active": true, "kinetic_energy": "Ba 98%"}, {"frequency_cm-1": 57, "symmetry": "Ag", "relative_intensity": null, "raman_active": true, "kinetic_energy": "Ce 67%, Ba 22%"}, {"frequency_cm-1": 58, "symmetry": "B2u (∥ b)", "relative_intensity": 0, "raman_active": false, "kinetic_energy": "Ba 56%, Ce 42%"}, {"frequency_cm-1": 59, "symmetry": "B3u (∥ a)", "relative_intensity": 2, "raman_active": false, "kinetic_energy": "Ce 70%, O 26%"}, {"frequency_cm-1": 63, "symmetry": "B1u (∥ c)", "relative_intensity": 0, "raman_active": false, "kinetic_energy": "Ce 48%, Ba 44%"}, {"frequency_cm-1": 63, "symmetry": "Au", "relative_intensity": null, "raman_active": false, "kinetic_energy": "Ce 60%, Ba 34%"}, {"frequency_cm-1": 71, "symmetry": "Au", "relative_intensity": null, "raman_active": false, "kinetic_energy": "Ce 83%"}, {"frequency_cm-1": 74, "symmetry": "B3u (∥ a)", "relative_intensity": 0, "raman_active": false, "kinetic_energy": "Ba 51%, Ce 41%"}, {"frequency_cm-1": 75, "symmetry": "B1g", "relative_intensity": null, "raman_active": true, "kinetic_energy": "Ce 94%"}, {"frequency_cm-1": 80, "symmetry": "B2g", "relative_intensity": null, "raman_active": true, "kinetic_energy": "Ce 49%, Ba 48%"}, {"frequency_cm-1": 82, "symmetry": "B3g", "relative_intensity": null, "raman_active": true, "kinetic_energy": "Ce 96%"}, {"frequency_cm-1": 82, "symmetry": "Ag", "relative_intensity": null, "raman_active": true, "kinetic_energy": "Ba 85%"}, {"frequency_cm-1": 85, "symmetry": "B2u (∥ b)", "relative_intensity": 0, "raman_active": false, "kinetic_energy": "Ce 82%"}, {"frequency_cm-1": 92, "symmetry": "B1u (∥ c)", "relative_intensity": 0, "raman_active": false, "kinetic_energy": "Ce 76%, Ba 15%"}, {"frequency_cm-1": 95, "symmetry": "B2g", "relative_intensity": null, "raman_active": true, "kinetic_energy": "Ba 57%, Ce 41%"}, {"frequency_cm-1": 95, "symmetry": "B3g", "relative_intensity": null, "raman_active": true, "kinetic_energy": "Ce 96%"}, {"frequency_cm-1": 98, "symmetry": "Ag", "relative_intensity": null, "raman_active": true, "kinetic_energy": "Ba 61%, Ce 28%"}, {"frequency_cm-1": 102, "symmetry": "B1g", "relative_intensity": null, "raman_active": true, "kinetic_energy": "Ce 89%"}, {"frequency_cm-1": 111, "symmetry": "B3u (∥ a)", "relative_intensity": 6, "raman_active": false, "kinetic_energy": "Ba 41%, Ce 38%, O 21%"}, {"frequency_cm-1": 116, "symmetry": "B2g", "relative_intensity": null, "raman_active": true, "kinetic_energy": "Ce 39%, Ba 31%, O 30%"}, {"frequency_cm-1": 116, "symmetry": "B1u (∥ c)", "relative_intensity": 5, "raman_active": false, "kinetic_energy": "Ce 58%, Ba 22%, O 20%"}, {"frequency_cm-1": 125, "symmetry": "B3u (∥ a)", "relative_intensity": 5, "raman_active": false, "kinetic_energy": "Ba 44%, Ce 37%, O 20%"}, {"frequency_cm-1": 127, "symmetry": "B1u (∥ c)", "relative_intensity": 2, "raman_active": false, "kinetic_energy": "Ba 49%, Ce 44%"}, {"frequency_cm-1": 134, "symmetry": "Ag", "relative_intensity": null, "raman_active": true, "kinetic_energy": "Ce 54%, O 46%"}, {"frequency_cm-1": 144, "symmetry": "B2g", "relative_intensity": null, "raman_active": true, "kinetic_energy": "Ce 43%, Ba 36%, O 21%"}, {"frequency_cm-1": 147, "symmetry": "B2g", "relative_intensity": null, "raman_active": true, "kinetic_energy": "O 43%, Ce 41%, Ba 16%"}, {"frequency_cm-1": 153, "symmetry": "Ag", "relative_intensity": null, "raman_active": true, "kinetic_energy": "Ce 90%"}, {"frequency_cm-1": 153, "symmetry": "B3u (∥ a)", "relative_intensity": 0, "raman_active": false, "kinetic_energy": "Ce 66%, O 20%"}, {"frequency_cm-1": 155, "symmetry": "B1u (∥ c)", "relative_intensity": 0, "raman_active": false, "kinetic_energy": "O 49%, Ce 27%, Ba 24%"}, {"frequency_cm-1": 162, "symmetry": "B1u (∥ c)", "relative_intensity": 0, "raman_active": false, "kinetic_energy": "O 62%, Ce 23%"}, {"frequency_cm-1": 168, "symmetry": "B2g", "relative_intensity": null, "raman_active": true, "kinetic_energy": "Ce 63%, O 29%"}, {"frequency_cm-1": 168, "symmetry": "Ag", "relative_intensity": null, "raman_active": true, "kinetic_energy": "O 50%, Ce 41%"}, {"frequency_cm-1": 182, "symmetry": "B3u (∥ a)", "relative_intensity": 4, "raman_active": false, "kinetic_energy": "O 55%, Ce 31%"}, {"frequency_cm-1": 182, "symmetry": "B2g", "relative_intensity": null, "raman_active": true, "kinetic_energy": "Ce 91%"}, {"frequency_cm-1": 198, "symmetry": "Ag", "relative_intensity": null, "raman_active": true, "kinetic_energy": "Ce 54%, O 31%"}, {"frequency_cm-1": 209, "symmetry": "B2u (∥ b)", "relative_intensity": 100, "raman_active": false, "kinetic_energy": "O 87%", "motion": "stretches Ce–O"}, {"frequency_cm-1": 216, "symmetry": "Au", "relative_intensity": null, "raman_active": false, "kinetic_energy": "O 92%", "motion": "stretches Ce–O"}, {"frequency_cm-1": 222, "symmetry": "B3u (∥ a)", "relative_intensity": 14, "raman_active": false, "kinetic_energy": "O 80%, Ce 19%"}, {"frequency_cm-1": 226, "symmetry": "Au", "relative_intensity": null, "raman_active": false, "kinetic_energy": "O 94%", "motion": "stretches Ce–O"}, {"frequency_cm-1": 228, "symmetry": "B2u (∥ b)", "relative_intensity": 1, "raman_active": false, "kinetic_energy": "O 97%", "motion": "stretches Ce–O"}, {"frequency_cm-1": 230, "symmetry": "B1u (∥ c)", "relative_intensity": 67, "raman_active": false, "kinetic_energy": "O 77%, Ce 22%", "motion": "stretches Ce–O"}, {"frequency_cm-1": 231, "symmetry": "B1g", "relative_intensity": null, "raman_active": true, "kinetic_energy": "O 95%", "motion": "stretches Ce–O"}, {"frequency_cm-1": 237, "symmetry": "B3g", "relative_intensity": null, "raman_active": true, "kinetic_energy": "O 97%", "motion": "stretches Ce–O"}, {"frequency_cm-1": 238, "symmetry": "B3u (∥ a)", "relative_intensity": 46, "raman_active": false, "kinetic_energy": "O 84%, Ce 16%", "motion": "stretches Ce–O"}, {"frequency_cm-1": 239, "symmetry": "B1u (∥ c)", "relative_intensity": 8, "raman_active": false, "kinetic_energy": "O 80%, Ce 19%", "motion": "stretches Ce–O"}, {"frequency_cm-1": 241, "symmetry": "Ag", "relative_intensity": null, "raman_active": true, "kinetic_energy": "O 57%, Ce 38%"}, {"frequency_cm-1": 248, "symmetry": "B2g", "relative_intensity": null, "raman_active": true, "kinetic_energy": "O 90%", "motion": "stretches Ce–O"}, {"frequency_cm-1": 249, "symmetry": "B3g", "relative_intensity": null, "raman_active": true, "kinetic_energy": "O 99%", "motion": "stretches Ce–O"}, {"frequency_cm-1": 251, "symmetry": "B1g", "relative_intensity": null, "raman_active": true, "kinetic_energy": "O 100%", "motion": "stretches Ce–O"}, {"frequency_cm-1": 260, "symmetry": "Ag", "relative_intensity": null, "raman_active": true, "kinetic_energy": "O 95%", "motion": "stretches Ce–O"}, {"frequency_cm-1": 267, "symmetry": "Au", "relative_intensity": null, "raman_active": false, "kinetic_energy": "O 99%", "motion": "stretches Ce–O"}, {"frequency_cm-1": 272, "symmetry": "B2u (∥ b)", "relative_intensity": 0, "raman_active": false, "kinetic_energy": "O 99%", "motion": "stretches Ce–O"}, {"frequency_cm-1": 273, "symmetry": "B2g", "relative_intensity": null, "raman_active": true, "kinetic_energy": "O 98%", "motion": "stretches Ce–O"}, {"frequency_cm-1": 280, "symmetry": "B3u (∥ a)", "relative_intensity": 0, "raman_active": false, "kinetic_energy": "O 91%", "motion": "stretches Ce–O"}, {"frequency_cm-1": 290, "symmetry": "B1u (∥ c)", "relative_intensity": 0, "raman_active": false, "kinetic_energy": "O 91%", "motion": "stretches Ce–O"}, {"frequency_cm-1": 292, "symmetry": "B3g", "relative_intensity": null, "raman_active": true, "kinetic_energy": "O 99%", "motion": "stretches Ce–O"}, {"frequency_cm-1": 295, "symmetry": "B1g", "relative_intensity": null, "raman_active": true, "kinetic_energy": "O 99%", "motion": "stretches Ce–O"}, {"frequency_cm-1": 302, "symmetry": "Ag", "relative_intensity": null, "raman_active": true, "kinetic_energy": "O 95%", "motion": "stretches Ce–O"}, {"frequency_cm-1": 303, "symmetry": "B2g", "relative_intensity": null, "raman_active": true, "kinetic_energy": "O 91%"}, {"frequency_cm-1": 327, "symmetry": "B1u (∥ c)", "relative_intensity": 17, "raman_active": false, "kinetic_energy": "O 98%", "motion": "stretches Ce–O"}, {"frequency_cm-1": 331, "symmetry": "Ag", "relative_intensity": null, "raman_active": true, "kinetic_energy": "O 97%", "motion": "stretches Ce–O"}, {"frequency_cm-1": 335, "symmetry": "B2u (∥ b)", "relative_intensity": 10, "raman_active": false, "kinetic_energy": "O 97%", "motion": "stretches Ce–O"}, {"frequency_cm-1": 335, "symmetry": "B1g", "relative_intensity": null, "raman_active": true, "kinetic_energy": "O 97%", "motion": "stretches Ce–O"}, {"frequency_cm-1": 336, "symmetry": "B3g", "relative_intensity": null, "raman_active": true, "kinetic_energy": "O 97%", "motion": "stretches Ce–O"}, {"frequency_cm-1": 336, "symmetry": "Au", "relative_intensity": null, "raman_active": false, "kinetic_energy": "O 97%", "motion": "stretches Ce–O"}, {"frequency_cm-1": 340, "symmetry": "Ag", "relative_intensity": null, "raman_active": true, "kinetic_energy": "O 98%", "motion": "stretches Ce–O"}, {"frequency_cm-1": 344, "symmetry": "B3u (∥ a)", "relative_intensity": 17, "raman_active": false, "kinetic_energy": "O 98%", "motion": "stretches Ce–O"}, {"frequency_cm-1": 345, "symmetry": "B2g", "relative_intensity": null, "raman_active": true, "kinetic_energy": "O 98%", "motion": "stretches Ce–O"}, {"frequency_cm-1": 404, "symmetry": "B3u (∥ a)", "relative_intensity": 0, "raman_active": false, "kinetic_energy": "O 93%"}, {"frequency_cm-1": 405, "symmetry": "Ag", "relative_intensity": null, "raman_active": true, "kinetic_energy": "O 100%", "motion": "stretches Ce–O"}, {"frequency_cm-1": 406, "symmetry": "B1u (∥ c)", "relative_intensity": 0, "raman_active": false, "kinetic_energy": "O 93%"}, {"frequency_cm-1": 417, "symmetry": "B2g", "relative_intensity": null, "raman_active": true, "kinetic_energy": "O 93%"}, {"frequency_cm-1": 474, "symmetry": "B3u (∥ a)", "relative_intensity": 0, "raman_active": false, "kinetic_energy": "O 92%", "motion": "stretches Ce–O"}, {"frequency_cm-1": 475, "symmetry": "B1u (∥ c)", "relative_intensity": 0, "raman_active": false, "kinetic_energy": "O 97%", "motion": "stretches Ce–O"}, {"frequency_cm-1": 480, "symmetry": "B2g", "relative_intensity": null, "raman_active": true, "kinetic_energy": "O 96%", "motion": "stretches Ce–O"}, {"frequency_cm-1": 517, "symmetry": "B3u (∥ a)", "relative_intensity": 0, "raman_active": false, "kinetic_energy": "O 99%", "motion": "stretches Ce–O"}, {"frequency_cm-1": 527, "symmetry": "B1u (∥ c)", "relative_intensity": 2, "raman_active": false, "kinetic_energy": "O 96%", "motion": "stretches Ce–O"}, {"frequency_cm-1": 530, "symmetry": "Ag", "relative_intensity": null, "raman_active": true, "kinetic_energy": "O 98%", "motion": "stretches Ce–O"}, {"frequency_cm-1": 537, "symmetry": "B2g", "relative_intensity": null, "raman_active": true, "kinetic_energy": "O 96%", "motion": "stretches Ce–O"}]}, "ground_state": {"method": "r²SCAN+U", "program": "dft", "energy_above_hull_meV_per_atom": 0, "magnetic_order": "ferromagnetic", "kind_of_order_is_decided_in_this_method": false}, "notes_on_the_results": {"notes": ["The Born charges, as means over directions and each element's atoms, are 2.73 for Ba, 3.93 for Ce and −2.65 for O. A line's dipole needn't follow from the mean Born charges, since their principal values run from −3.59 to −1.80 for O.", "The remaining notes are on the crystal's structure and ground state.", "Learned potentials relaxed some other structures of this formula and put them higher, and DFT didn't calculate them, so one may still be lower.", "The magnetic order is undecided, since the lowest states are too close to rank with confidence.", "The gap depends on the order: in r²SCAN+U and on the same k-points, another state, with opposed spins and no net moment, has a gap that is 0.12 eV wider."]}, "run_times": {"this_property": ["r²SCAN+U finite-difference Γ-point phonons with their ground state (28 atoms, 90 k-points, spin-polarised): 75 min on 16 vCPUs (AMD EPYC).", "r²SCAN+U single point with Berry-phase polarisation, 29 runs (28 atoms, 120 k-points, spin-polarised): 4.9 to 12 min each on 16 vCPUs, summing to 4.1 h.", "HSE06 single point (28 atoms, 20 k-points, spin-polarised): 18 min on 16 vCPUs (AMD EPYC).", "HSE06 DFPT permittivity and Born charges with their ground state (28 atoms, 20 k-points, spin-polarised): 2.6 h on 32 vCPUs (AMD EPYC).", "Together these used 175 vCPU-hours."]}}